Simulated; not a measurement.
{"formula": "Sb2Se3", "space_group": "P2_1/c", "property": "spin–orbit splittings at the band edges", "method": {"name": "r²SCAN with spin–orbit coupling", "program": "dft", "known_error": "In our tests on 11 semiconductors with no atom heavier than tellurium, r²SCAN's split-off energies were typically 5% under the measured ones (in Carrier and Wei, arXiv:cond-mat/0403409), while its gaps are usually too narrow, and its spin splittings have had only one test against measurement (Sakano et al., arXiv:1205.3005)."}, "notes": ["The bands, and so the gap, were made self-consistent with spin–orbit coupling, with no atom moved.", "The crystal has an inversion, which with time reversal keeps every level twofold, so no band's spins are split.", "Coordinates of k are in the reciprocal axes of the conventional cell.", "The remaining notes are on the crystal's structure and ground state.", "Without spin–orbit coupling, a narrow gap in r²SCAN+rVV10 of a compound of Sb, Te, Hg or Tl can be too wide as well as too narrow."], "caution": "The crystal's structure or ground state is in some doubt; see the notes after the results.", "values": {"r²SCAN_gap_without_the_coupling_eV": 1.14, "r²SCAN_gap_with_the_coupling_eV": 1.1, "valence_top_at": "near k = (0.25, 0, −0.25)", "conduction_bottom_at": "Γ", "valence_spin_splitting_meV": 0, "valence_spin_splitting_coefficient_α_eV_Å": 0, "conduction_spin_splitting_meV": 0, "conduction_spin_splitting_coefficient_α_eV_Å": 0}, "measured": ["Measured on Sb2Se3 (orthorhombic, (Sb4Se6)n ribbons along c, Pnma): band gap 1.29 eV (single crystal, 300 K, optical absorption).", "Measured on Sb2Se3 (phase not stated): band gap 1.2 eV (direct, approximate)."], "structure": {"cell": {"a": 4.282, "b": 10.232, "c": 13.724, "beta": 107.64}, "sites": [["Sb", "4e", 0.0932, 0.1746, 0.4886], ["Sb", "4e", 0.3639, 0.1816, 0.76], ["Se", "4e", 0.0968, 0.606, 0.6015], ["Se", "4e", 0.3455, 0.0909, 0.345], ["Se", "4e", 0.4089, 0.7021, 0.3798]], "relaxed_in": "r²SCAN+rVV10", "starting_structure": "a calculated one from the Open Quantum Materials Database"}, "ground_state": {"method": "r²SCAN+rVV10", "program": "dft", "energy_above_hull_meV_per_atom": 25, "magnetic_order": "none"}, "notes_on_the_results": {"notes": ["Without the coupling, neither edge is a threefold level that lies clear of the other bands, so no split-off energy is given.", "The remaining notes are on the crystal's structure and ground state.", "The crystal lies 25 meV per atom above another structure of this formula, a measured one (COD 1537807) in space group Pnma, whose strongest bonds, judged by their lengths, form chains."]}, "run_times": {"this_property": ["r²SCAN single point (20 atoms, 20 k-points): 12 s on 4 vCPUs (AMD EPYC).", "r²SCAN single point (20 atoms, 72 k-points): 14 s on 16 vCPUs (AMD EPYC).", "r²SCAN single point with band energies, 2 runs (20 atoms, 20 k-points): 15 s (bands at 30 k-points) and 26 s (bands at 53 k-points) on 16 vCPUs (AMD EPYC).", "r²SCAN+SOC single point with band energies (20 atoms, 20 k-points, with a search for the band edges over many further k-points): 35 s on 16 vCPUs (AMD EPYC).", "Together these used 25 vCPU-minutes."]}}